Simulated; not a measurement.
{"formula": "Zr6CoZn2", "space_group": "P-62m", "property": "magnetic ground state among collinear orders", "method": {"name": "r²SCAN", "program": "dft", "known_error": "On metals of V to Ni other than oxides and halides in our tests, it told rightly whether a magnet has a net moment or is an antiferromagnet in 82 of 96, made strong magnets' net moments 14% too large on average, and gave moments to 13 of 22 that have no magnetic order. Its competing phases and elements may have used any of our builds. Put on one zero, their energies agreed within 0.13 meV per atom in nine of ten, but about one magnetic run in fifty ended in another state."}, "notes": ["r²SCAN puts the magnetic metals Cr, Fe and Co too low in energy beside many of their compounds, so one that has been made can seem unstable, most of all where that element is among its competing phases."], "structure": {"cell": {"a": 7.908, "c": 3.266}, "sites": [["Zr", "3f", 0.4015, 0, 0], ["Zr", "3g", 0.7516, 0, 0.5], ["Co", "1a", 0, 0, 0], ["Zn", "2d", "1/3", "2/3", 0.5]], "relaxed_in": "r²SCAN", "starting_structure": "a calculated one from the Alexandria database"}, "values": {"magnetic_order": "none", "kind_of_order_is_decided_in_this_method": true, "net_moment_μB_per_formula_unit": 0.0}, "ground_state": {"method": "r²SCAN", "program": "dft", "energy_above_hull_meV_per_atom": 22}, "notes_on_the_results": {"notes": ["No lower state came from starting with parallel or opposed spins. The first, coarse run had moments, which died in the relaxation."]}}